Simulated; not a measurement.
{"formula": "SrCaCu2O4", "space_group": "I4/mmm", "property": "refractive index and optical absorption", "method": {"name": "r²SCAN by independent particles, moved to HSE06's gap, without excitons, local fields, phonons or spin–orbit coupling", "program": "dft", "known_error": "We have no test on magnets, and in our tests on 54 other crystals with direct gaps over 1.2 eV, it missed the refractive index measured below the gap by 3% on average."}, "notes": ["The onsets share the error of HSE06's gap. In our tests on nine magnetic oxides of copper, HSE06's gap was always wider than the measured one, by 1.4 eV on average.", "Coordinates of k are in the reciprocal axes of the conventional cell.", "The remaining notes are on the crystal's structure and ground state.", "r²SCAN can choose the wrong magnetic order, or give one to a crystal that really has none."], "caution": "Some of these results are doubtful; see the notes after them.", "values": {"refractive_index_at_long_wavelengths": 2.47, "electronic_permittivity": 6.09, "refractive_index_at_589_nm": 2.79, "refractive_index_at_589_nm_by_polarisation": {"across c": 3.12, "along c": 1.98}, "birefringence_at_long_wavelengths": 0.766, "birefringence_at_589_nm": 1.145, "abbe_number": null, "onset_of_direct_absorption_at_1_per_μm_eV": 3.08, "onset_above_band_gap_eV": 0.81, "onset_of_direct_absorption_at_10_per_μm_eV": 3.1, "direct_absorption_at_589_nm_per_μm": 0, "efficiency_of_an_ideal_solar_cell_0.5_μm_thick_by_direct_absorption_percent": 2.6}, "structure": {"cell": {"a": 5.484, "c": 6.623}, "sites": [["Sr", "2a", 0, 0, 0], ["Ca", "2b", 0, 0, 0.5], ["Cu", "4d", 0, 0.5, 0.25], ["O", "8f", 0.25, 0.25, 0.25]], "relaxed_in": "r²SCAN", "starting_structure": "a calculated one from the Alexandria database"}, "ground_state": {"method": "r²SCAN", "program": "dft", "energy_above_hull_meV_per_atom": 26, "magnetic_order": "antiferromagnetic"}, "notes_on_the_results": {"notes": ["Every transition is moved up by 1.95 eV, which makes the least direct gap 2.89 eV, as in HSE06. The band gap in HSE06 is 2.27 eV, and without phonons nothing is absorbed between the two.", "The transition across r²SCAN's least direct gap, at the zone-boundary point k = (0.5, 0.5, 0), is forbidden or nearly so: its Kane energy 2|p|²/m is under 0.01 eV. The first transition at that point whose mean Kane energy is 1 eV or more lies 2.87 eV higher.", "The polarisations' onsets lie close together: their spread, from where one reaches 1 per μm to where all do, is 0.07 eV.", "Up to 10 eV, the mean ε₂, smoothed, has peaks of 25 at 3.2 eV, 2.5 at 4.6 eV and 3.4 at 6.1 eV.", "The mean index rises by 0.4070 from 656 to 486 nm, for an Abbe number of 4.4, which doesn't count, since with phonons the crystal would absorb some of that light across its indirect gap.", "Sunlight (AM1.5G) offers 9.5 mA/cm² above the band gap of 2.27 eV, of which a film 500 nm thick on a mirror, with no reflection at its front, absorbs 1.5 by direct transitions. With only the radiative loss of a perfect absorber with that gap, a film's efficiency would be 2.6%. With so indirect a gap a real film also absorbs with a phonon's help, as silicon does, and could be far more efficient. That is as uncertain as the absorption near the edge.", "The shift exceeds the gap that it corrects, so the strength of the absorption near the edge is uncertain. Where that absorption is strong, the index is uncertain too, even at long wavelengths. In a magnet one shift for all transitions is crude, and those within an ion's own shell, which colour many such crystals, are missing.", "The remaining notes are on the crystal's structure and ground state.", "Without a U, the gap in r²SCAN of a compound with moments on an open d shell can be several times too narrow."]}, "run_times": {"this_property": ["HSE06 single point with band energies (8 atoms, 4×4×4 k-mesh, bands at 3 k-points, spin-polarised): 29 s on 16 vCPUs (AMD EPYC).", "r²SCAN single point with independent-particle optics, 2 runs (8 atoms, 384 k-points, spin-polarised): 48 s (1 k-point for the optics, 21 empty bands) and 6.5 min (33 empty bands) on 4 vCPUs (AMD EPYC).", "Together these used 37 vCPU-minutes."]}}